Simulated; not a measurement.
{"formula": "Sc5InAl4", "space_group": "P4/mmm", "property": "plasma frequency and Fermi velocity", "method": {"name": "r²SCAN", "program": "The DFT code and BoltzTraP2 26.3.1", "known_error": "In our tests on 28 metals, its plasma frequencies missed the measured ones by 13% in the median and were mostly too high, most of all in the magnets Fe and FeSn, at 1.7 and 2.6 times the measured."}, "notes": ["BoltzTraP2 interpolated the bands from 1740 irreducible k-points. The sums over the Fermi surface are at 300 K, without spin–orbit coupling. The plasma frequency is Drude's, unscreened. All electrons are taken to have one mean free path λ, which isn't calculated. Correlations that make electrons heavier are left out."], "structure": {"cell": {"a": 3.384, "c": 17.275}, "sites": [["Sc", "1a", 0, 0, 0], ["Sc", "2g", 0, 0, 0.1931], ["Sc", "2g", 0, 0, 0.3897], ["In", "1d", 0.5, 0.5, 0.5], ["Al", "2h", 0.5, 0.5, 0.0964], ["Al", "2h", 0.5, 0.5, 0.2908]], "relaxed_in": "r²SCAN", "starting_structure": "a calculated one from the Alexandria database"}, "values": {"plasma_frequency_eV": 2.91, "rms_fermi_velocity_1e5_m_per_s": 3.92, "resistivity_times_mean_free_path_1e-16_ohm_m2": 25.2, "lowest_plasma_frequency_eV": 2.16, "highest_plasma_frequency_eV": 3.23, "resistivity_times_mean_free_path_along_best_axis_1e-16_ohm_m2": 21.4, "resistivity_times_mean_free_path_along_worst_axis_1e-16_ohm_m2": 39.0}, "ground_state": {"method": "r²SCAN", "program": "dft", "energy_above_hull_meV_per_atom": 20, "magnetic_order": "none"}, "notes_on_the_results": {"notes": ["The plasma frequency is 3.23 eV in the ab plane and 2.16 along c, with a root mean square of 2.91. On their own k-mesh, these sums have 0.42 states per eV and atom at the Fermi level.", "The resistivity times λ is 21.4 × 10⁻¹⁶ Ω m² in the ab plane and 39.0 along c, with a harmonic mean of 25.2."]}, "run_times": {"this_property": ["r²SCAN single point with band energies (10 atoms, 256 k-points, bands at 56 k-points): 16 s on 4 vCPUs (AMD EPYC).", "r²SCAN single point with band energies, 8 runs (10 atoms, 256 k-points): from 9 s (bands at 126 k-points) to 34 s (bands at 1,740 k-points) on 16 vCPUs (AMD EPYC), summing to 1.9 min.", "BoltzTraP2, band interpolation and Boltzmann transport, 5 runs (10 atoms, 9 bands): from 3 s (56 irreducible k-points) to 24 s (1,740 irreducible k-points) on 4 vCPUs (AMD EPYC), summing to 42 s.", "Together these used 35 vCPU-minutes."]}}